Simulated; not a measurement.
{"formula": "NaCuUTe3", "space_group": "Cmcm", "property": "refractive index and optical absorption", "method": {"name": "r²SCAN+rVV10 by independent particles, moved to HSE06's gap, without excitons, local fields, phonons or spin–orbit coupling", "program": "dft", "known_error": "We have no test on magnets, and in our tests on 54 other crystals with direct gaps over 1.2 eV, it missed the refractive index measured below the gap by 3% on average."}, "notes": ["Spin–orbit coupling, which is left out, splits a partly filled f shell, and may change the gap and this spectrum markedly.", "The onsets share the error of HSE06's gap. We have no test on such magnets, and in our tests on four magnetic dioxides of actinides HSE06 missed the measured gap by 0.3 eV on average.", "The remaining notes are on the crystal's structure and ground state.", "A partly filled 5f shell has several states in r²SCAN, and a calculation can end in one that is up to 0.1 eV per atom above the lowest, with another gap and another ranking of the magnetic orders.", "The ground state's moments on uranium are the spins alone, without the orbital moments that spin–orbit coupling brings. The real moments on uranium, and their order, may be quite different, or they may vanish.", "r²SCAN+rVV10 can choose the wrong magnetic order, or give one to a crystal that really has none."], "caution": "Some of these results are doubtful; see the notes after them.", "values": {"refractive_index_at_long_wavelengths": 2.85, "electronic_permittivity": 8.14, "refractive_index_at_589_nm": 3.51, "refractive_index_at_589_nm_by_polarisation": {"along a": 3.53, "along b": 3.05, "along c": 4.0}, "birefringence_at_long_wavelengths": 0.312, "birefringence_at_589_nm": 0.949, "abbe_number": null, "onset_of_direct_absorption_at_1_per_μm_eV": 1.91, "onset_above_band_gap_eV": 0.4, "onset_of_direct_absorption_at_10_per_μm_eV": 2.07, "direct_absorption_at_589_nm_per_μm": 15, "efficiency_of_an_ideal_solar_cell_0.5_μm_thick_by_direct_absorption_percent": 19.3}, "structure": {"cell": {"a": 4.252, "b": 14.461, "c": 11.342}, "sites": [["Na", "4c", 0, 0.2415, 0.25], ["Cu", "4c", 0, 0.5275, 0.25], ["U", "4a", 0, 0, 0], ["Te", "4c", 0, 0.9187, 0.25], ["Te", "8f", 0, 0.3589, 0.5724]], "relaxed_in": "r²SCAN+rVV10", "starting_structure": "a calculated one from the Open Quantum Materials Database"}, "ground_state": {"method": "r²SCAN+rVV10", "program": "dft", "energy_above_hull_meV_per_atom": 0, "magnetic_order": "antiferromagnetic"}, "notes_on_the_results": {"notes": ["Every transition is moved up by 1.12 eV, which makes the least direct gap 1.65 eV, as in HSE06. The band gap in HSE06 is 1.50 eV, and without phonons nothing is absorbed between the two.", "The transition across r²SCAN+rVV10's least direct gap is forbidden or nearly so: its Kane energy 2|p|²/m is under 0.01 eV. The first transition at that point whose mean Kane energy is 1 eV or more lies 2.14 eV higher.", "Some polarisation reaches 1 per μm at 1.88 eV, and at 2.01 eV all of them do, a spread of 0.13 eV. By axis, it is first reached at 1.91 eV along a, 2.01 eV along b and 1.88 eV along c.", "Up to 9 eV, the mean ε₂, smoothed by 0.1 eV, has peaks of 6.7 at 3.0 eV, 8.7 at 3.8 eV, 8.8 at 4.7 eV and 8.6 at 6.8 eV.", "Light of 589 nm lies above the direct gap, so the index there is the real part of a complex one, which we haven't tested and which can change fast with the wavelength. The mean index doesn't rise from 656 nm to 486, where it is 3.40 and 3.32, so it has no Abbe number.", "Sunlight (AM1.5G) offers 28.9 mA/cm² above the band gap of 1.50 eV, of which a film 500 nm thick on a mirror, with no reflection at its front, absorbs 17.6 by direct transitions. With only the radiative loss of a perfect absorber with that gap, a film's efficiency would be 19.3%. That is as uncertain as the absorption near the edge.", "The shift exceeds the gap that it corrects, so the strength of the absorption near the edge is uncertain. Where that absorption is strong, the index is uncertain too, even at long wavelengths. In a magnet one shift for all transitions is crude, and those within an ion's own shell, which colour many such crystals, are missing. With uranium, spin–orbit coupling could lower the edge by anything from almost nothing to about 1.2 eV, and no value from this spectrum is corrected for that. If p, d or f levels of uranium and Te form a band edge, spin–orbit coupling mixes them, which can brighten a weak or forbidden transition, though not one that parity forbids, and can shrink the spread between polarisations. r²SCAN+rVV10 misplaces the f levels of uranium, so the transitions from or to them are unreliable.", "The remaining notes are on the crystal's structure and ground state.", "The ground state's band edges weren't searched for again with spin–orbit coupling, so its gap with that may be too wide.", "In r²SCAN+rVV10, a gap as narrow as this crystal's is often half the real one, or less."]}, "run_times": {"this_property": ["HSE06 single point with band energies (24 atoms, 12 k-points, bands at 9 k-points, spin-polarised): 31 min on 32 vCPUs (Intel Xeon).", "PBEsol+U single point, 2 runs (24 atoms, 4 k-points, spin-polarised): 63 s to 5.5 min each on 4 vCPUs (Intel Xeon).", "PBEsol+U search for the lowest filling of the orbitals (24 atoms, 4 k-points, spin-polarised, light settings): 14 min on 4 vCPUs (Intel Xeon).", "HSE06 single point with band energies, with its SCF unconverged, 2 runs (24 atoms, 12 k-points, bands at 9 k-points, spin-polarised): 6.0 to 11 min each on 32 vCPUs (Intel Xeon).", "r²SCAN+rVV10 single point with independent-particle optics, 2 runs (24 atoms, 96 k-points, spin-polarised): 22 min (1 k-point for the optics, 86 empty bands) and 37 min (171 empty bands, k·p interpolation between the k-points) on 32 vCPUs.", "r²SCAN+rVV10 single point with independent-particle optics, with its SCF unconverged (24 atoms, 96 k-points, 1 k-point for the optics, 86 empty bands, spin-polarised): 4.0 min on 16 vCPUs (AMD EPYC).", "Together these used 59 vCPU-hours."]}}